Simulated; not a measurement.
{"formula": "CsPbGaF6", "space_group": "P312", "property": "electric field gradients and quadrupole couplings", "method": {"name": "r²SCAN", "program": "dft", "known_error": "In our tests on 74 crystals, 83 quadrupole couplings of various elements lay typically 10% from the measured ones, and within 25% four times in five, though small ones can be far off."}, "notes": ["The gradients are for atoms at rest. Vzz is the tensor's principal value of largest size. A coupling is the size of eQVzz/h, for the isotope's tabulated quadrupole moment Q (Stone, IAEA, INDC(NDS)-0833, 2021).", "Spin–orbit coupling is left out, which can move the gradients at and beside Pb. In our tests it moved some heavy elements' by next to nothing, and Bi's in Bi₂Se₃ by over half.", "We haven't compared a gradient at Pb with measurement, so the known error doesn't cover it.", "The remaining notes are on the crystal's structure and ground state.", "Without spin–orbit coupling, the gap in r²SCAN of a halide of Tl or Pb is typically about 10% too narrow.", "With spin–orbit coupling a gap in r²SCAN is usually too narrow, so it needn't be nearer the real one than the gap without."], "values": {"sites": {"Cs": {"Vzz_1e21_V_per_m2": -4.72, "asymmetry": 0.0, "isotope": "133Cs", "quadrupole_coupling_size_MHz": 0.391, "highest_NQR_line_MHz": 0.084}, "Pb": {"Vzz_1e21_V_per_m2": 17.8, "asymmetry": 0.0}, "Ga": {"Vzz_1e21_V_per_m2": 0.52, "asymmetry": 0.0, "Vzz_axis": "along c", "isotope": "69Ga", "quadrupole_coupling_size_MHz": 2.13, "highest_NQR_line_MHz": 1.07}, "F": {"Vzz_1e21_V_per_m2": 8.07, "asymmetry": 0.36}}}, "structure": {"cell": {"a": 6, "c": 6.091}, "sites": [["Cs", "1a", 0, 0, 0], ["Pb", "1d", "1/3", "2/3", 0.5], ["Ga", "1f", "2/3", "1/3", 0.5], ["F", "6l", 0.4136, 0.0659, 0.6789]], "relaxed_in": "r²SCAN", "starting_structure": "a calculated one from the Alexandria database"}, "ground_state": {"method": "r²SCAN", "program": "dft", "energy_above_hull_meV_per_atom": 53, "magnetic_order": "none"}, "notes_on_the_results": {"notes": ["By Löwdin's projections, Ga's p orbital along the axis of Vzz holds 0.35 electrons, and the two across it 0.38 each on average. These counts move charge from anions to cations, so they compare only between sites with like neighbours, and to about 0.03 electron. In our tests an imbalance of under 0.2 electron followed the gradient poorly."]}, "run_times": {"this_property": ["r²SCAN single point with electric field gradients (9 atoms, 6×6×6 k-mesh): 13 s on 4 vCPUs (Intel Xeon).", "r²SCAN single point (9 atoms, 6×6×6 k-mesh): 14 s on 4 vCPUs (Intel Xeon).", "Together these used 1.8 vCPU-minutes."]}}